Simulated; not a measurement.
{"formula": "La6PSe3S2", "space_group": "C2/m", "property": "orbital make-up of the electronic states", "method": {"name": "r²SCAN+rVV10, with Löwdin's projections of the states", "program": "our DFT code", "known_error": "In our tests on 61 crystals, our DFT code and VASP agreed within 0.05 eV on a centre and 1 point on a share nine times in ten, but another choice of orbitals often changes a share by 10 to 60% of itself, and typically moves a centre by 0.1 eV, or by 0.3 for an early metal's d and 0.7 for a metal's p."}, "notes": ["Our DFT code projects the states on free atoms' orbitals, made orthogonal by Löwdin's method, and our own script averages over energy, so counts and shares are approximate.", "A shell's centre is the mean energy of the middle 80% of its filled states, over all its element's atoms, and its marks are the means around their 10% and 90% points. Its count includes its share of the bonds, so a formally empty shell has one too.", "Energies are from the Fermi level, and states are counted down to −12 eV, or −17 for La 5d, P 3p, Se 4p and S 3p. A shell may have gaps between its marks, so its centre is a mean and needn't be a level. Weight in a distant band can pull a mark far out, and the centre too.", "Densities of states are of both spins, and are converged to about 5%, except beside narrow peaks and in dips. Those at the Fermi level are averaged over about 0.1 eV, so beside a steep edge they take in its tail.", "The rest of the states lies in shells that aren't named, such as most elements' outer s, or in no orbital, as between the atoms. Most metals' empty p shells aren't projected on, so their neighbours' counts and shares take in part of that weight.", "The d shell of La is wide enough to take in part of the neighbours' states, so its weight in the filled states and at the Fermi level can be too high.", "The f shell of La is empty in the free atom, so its count is mixed in from other states, and its weight in the filled states and at the Fermi level depends much on the projection.", "These states are calculated without spin–orbit coupling, which would split Se 4p."], "structure": {"cell": {"a": 18.556, "b": 4.234, "c": 8.519, "beta": 104}, "sites": [["La", "4i", 0.1622, 0, 0.0913], ["La", "4i", 0.1703, 0, 0.5734], ["La", "4i", 0.4965, 0, 0.7601], ["P", "2a", 0, 0, 0], ["Se", "2c", 0, 0, 0.5], ["Se", "4i", 0.3332, 0, 0.1677], ["S", "4i", 0.333, 0, 0.6666]], "relaxed_in": "r²SCAN+rVV10", "starting_structure": "a calculated one from the Alexandria database"}, "values": {"filled_shells": {"La 5d": {"electrons_per_atom": 2.1, "centre_eV": null, "lower_mark_eV": null, "upper_mark_eV": -0.3}, "La 4f": {"electrons_per_atom": 0.2, "centre_eV": -2.41, "lower_mark_eV": -4.8, "upper_mark_eV": -0.1}, "P 3p": {"electrons_per_atom": 3.7, "centre_eV": -2.77, "lower_mark_eV": -3.6, "upper_mark_eV": -2.5}, "Se 4p": {"electrons_per_atom": 4.5, "centre_eV": -4.25, "lower_mark_eV": -5.1, "upper_mark_eV": -3.5}, "S 3p": {"electrons_per_atom": 4.5, "centre_eV": -4.71, "lower_mark_eV": -5.4, "upper_mark_eV": -3.9}}, "states_at_the_fermi_level_per_eV_per_atom": 0.48, "mean_states_per_eV_per_atom_in_ranges_from_the_fermi_level": {"−1.5 to 0 eV": 0.27, "−0.3 to 0 eV": 0.41, "0 to 0.3 eV": 0.51, "0 to 1.5 eV": 0.92}, "shares_at_the_fermi_level_percent": {"La 5d": 73, "La 4f": 16, "Se 4p": 3, "S 3p": 2, "P 3p": 1, "the rest": 5}, "states_at_the_fermi_level_per_eV_per_atom_of_its_element": {"La 5d": 0.7, "La 4f": 0.15, "P 3p": 0.065, "Se 4p": 0.067, "S 3p": 0.044}}, "ground_state": {"method": "r²SCAN+rVV10", "program": "our DFT code", "energy_above_hull_meV_per_atom": 2, "magnetic_order": "none"}, "notes_on_the_results": {"notes": ["Part of La 5d lies far down, among the s bands, which pull its lower mark down to −9.2 eV, and can pull its centre too, which comes out at −3.27 eV, so neither is given as a value.", "Within 1.5 eV of the Fermi level the density of states, per eV and atom and averaged over about 0.1 eV, is highest (3.05) at the upper end of that range. Within 1.5 eV of the Fermi level it is lowest (0.071) at the lower end of that range."]}, "run_times": {"this_property": ["Our DFT code, r²SCAN+rVV10 single point with density of states (12 atoms, 405 k-points, 2,048-point k-mesh for the density of states): 2.2 min on 16 vCPUs (AMD EPYC)."]}}